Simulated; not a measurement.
{"formula": "Hf3RuIr2", "space_group": "Cmmm", "property": "orbital make-up of the electronic states", "method": {"name": "r²SCAN, with Löwdin's projections of the states", "program": "our DFT code", "known_error": "In our tests on 61 crystals, our DFT code and VASP agreed within 0.05 eV on a centre and 1 point on a share nine times in ten, but another choice of orbitals often changes a share by 10 to 60% of itself, and typically moves a centre by 0.1 eV, or by 0.3 for an early metal's d and 0.7 for a metal's p."}, "notes": ["Our DFT code projects the states on free atoms' orbitals, made orthogonal by Löwdin's method, and our own script averages over energy, so counts and shares are approximate.", "A shell's centre is the mean energy of the middle 80% of its filled states, over all its element's atoms, and its marks are the means around their 10% and 90% points. Its count includes its share of the bonds, so a formally empty shell has one too.", "Energies are from the Fermi level, and states are counted down to −12 eV, or −17 for Hf 5d. A shell may have gaps between its marks, so its centre is a mean and needn't be a level. Weight in a distant band can pull a mark far out, and the centre too.", "Densities of states are of both spins, and are converged to about 5%, except beside narrow peaks and in dips. Those at the Fermi level are averaged over about 0.1 eV, so beside a steep edge they take in its tail.", "The rest of the states lies in shells that aren't named, such as most elements' outer s, or in no orbital, as between the atoms. Most metals' empty p shells aren't projected on, so their neighbours' counts and shares take in part of that weight.", "These states are calculated without spin–orbit coupling, which would split Hf 5d and Ir 5d.", "The remaining notes are on the crystal's structure and ground state.", "The magnetic orders were compared without spin–orbit coupling, which is strong on Ru, and can change which is lowest."], "caution": "The crystal's structure or ground state is in some doubt; see the notes after the results.", "values": {"filled_shells": {"Hf 5d": {"electrons_per_atom": 2.9, "centre_eV": -3.67, "lower_mark_eV": -5.7, "upper_mark_eV": -1.1}, "Ru 4d": {"electrons_per_atom": 7.4, "centre_eV": -3.08, "lower_mark_eV": -4.9, "upper_mark_eV": -1.8}, "Ir 5d": {"electrons_per_atom": 7.9, "centre_eV": -3.8, "lower_mark_eV": -5.4, "upper_mark_eV": -1.9}}, "states_at_the_fermi_level_per_eV_per_atom": 0.58, "mean_states_per_eV_per_atom_in_ranges_from_the_fermi_level": {"−1.5 to 0 eV": 0.33, "−0.3 to 0 eV": 0.53, "0 to 0.3 eV": 0.76, "0 to 1.5 eV": 1.03}, "shares_at_the_fermi_level_percent": {"Hf 5d": 40, "Ir 5d": 30, "Ru 4d": 15, "the rest": 15}, "states_at_the_fermi_level_per_eV_per_atom_of_its_element": {"Hf 5d": 0.47, "Ru 4d": 0.52, "Ir 5d": 0.52}}, "structure": {"cell": {"a": 4.673, "b": 14.034, "c": 6.307}, "sites": [["Hf", "4k", 0, 0, 0.2507], ["Hf", "8n", 0, 0.3324, 0.2501], ["Ru", "4i", 0, 0.1672, 0], ["Ir", "2b", 0.5, 0, 0], ["Ir", "2c", 0.5, 0, 0.5], ["Ir", "4j", 0, 0.1661, 0.5]], "relaxed_in": "r²SCAN", "starting_structure": "a calculated one from the Alexandria database"}, "ground_state": {"method": "r²SCAN", "program": "our DFT code", "energy_above_hull_meV_per_atom": 80, "magnetic_order": "ferromagnetic", "kind_of_order_is_decided_in_this_method": false}, "notes_on_the_results": {"notes": ["Within 1.5 eV of the Fermi level the density of states, per eV and atom and averaged over about 0.1 eV, is highest (1.28) at the upper end of that range. Within 1.5 eV of the Fermi level it is lowest (0.18) at −0.95 eV.", "The remaining notes are on the crystal's structure and ground state.", "The magnetic order is undecided, since the lowest states are too close to rank with confidence. DFT often gives a metal weak moments that the real one lacks, so this one's may not be real."]}, "run_times": {"this_property": ["Our DFT code, r²SCAN single point with density of states (12 atoms, 384 k-points, 2,475-point k-mesh for the density of states, spin-polarised): 3.1 min on 16 vCPUs (Intel Xeon)."]}}